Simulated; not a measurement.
{"formula": "Sr2Ni2AsP", "space_group": "P-6m2", "property": "electric field gradients and quadrupole couplings", "method": {"name": "r²SCAN", "program": "dft", "known_error": "In our tests on 74 crystals, none a known magnet or with a U, 83 quadrupole couplings lay typically 10% from the measured ones, but small ones can be far off, and in four salts with nearly degenerate d orbitals Fe's Mössbauer splittings were mostly 1.6 to 3 times too large."}, "notes": ["The gradients are those of the magnetic state, whose order, uneven filling of the orbitals or slight distortion can give a site a gradient or an asymmetry that the structure's symmetry forbids."], "caution": "Some of these results are doubtful; see the notes after them.", "structure": {"cell": {"a": 3.982, "c": 9.049}, "sites": [["Sr", "2g", 0, 0, 0.2429], ["Ni", "1c", "1/3", "2/3", 0], ["Ni", "1f", "2/3", "1/3", 0.5], ["As", "1d", "1/3", "2/3", 0.5], ["P", "1e", "2/3", "1/3", 0]], "relaxed_in": "r²SCAN", "starting_structure": "a calculated one from the Open Quantum Materials Database"}, "values": {"sites": null}, "ground_state": {"method": "r²SCAN", "program": "dft", "energy_above_hull_meV_per_atom": 68, "magnetic_order": "ferromagnetic", "kind_of_order_is_decided_in_this_method": false}, "notes_on_the_results": {"notes": ["The gradients are for atoms at rest. Vzz is the tensor's principal value of largest size, in 10²¹ V/m², and η its asymmetry. C_Q is the size of eQVzz/h, for ⁷⁵As, which has spin 3/2 and Q = +311 mb (Stone, IAEA, INDC(NDS)-0833, 2021). A site's number counts its element's sites in the structure's order. None is given as a value, since a gradient at As didn't settle.", "The gradient at As didn't settle, since its Vzz of about −0.31 changes by 0.48 on a coarser mesh of k-points.", "Vzz at other sites: Sr −4.49, Ni1 +0.44, Ni2 +0.07, P −1.68. Vzz at Ni2 is unsure, since it changes much with the k-points.", "At another element's site that isn't called unsure, a coarser mesh of k-points may change the gradient by up to a quarter, or by 0.04 × 10²¹ V/m² where it is small.", "The remaining notes are on the crystal's structure and ground state.", "The magnetic order is undecided, since the lowest states are too close to rank with confidence. DFT often gives a metal weak moments that the real one lacks, so this one's may not be real."]}, "run_times": {"this_property": ["r²SCAN single point with electric field gradients, 2 runs (6 atoms, spin-polarised): 84 s (1,792 k-points) and 2.5 min (3,969 k-points) on 16 vCPUs (AMD EPYC)."]}}